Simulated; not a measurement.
{"pair": "Cl–Mo", "atomic_numbers": [17, 42], "series": ["Short-range repulsion between Cl and another atom", "Short-range repulsion between Mo and another atom"], "about": "The energy of two neutral atoms as they're pushed together, over that of the separate atoms in the same method. It sets how an ion scatters and slows in plasma etching, sputtering and implantation. Each value is that of the lowest electronic state found with the nuclei at rest. A real collision can be too fast to stay in that state, and can eject electrons, and in a solid the neighbours change the last few eV.", "method": "All-electron calculations in PySCF, spin-unrestricted, with scalar relativity (spin-free X2C), Gaussian nuclei, density fitting and no spin–orbit coupling. The basis is Dyall's uncontracted all-electron triple-zeta one, to which we added even-tempered diffuse functions, and d and f functions in its gaps. It has no counterpoise correction. Of the functionals, r²SCAN is the main one, and only ωB97M-V has a term for dispersion.", "search": "At each distance r²SCAN searched the spins and the numbers of filled σ, π, δ and φ orbitals, in the like double-zeta basis, with real orbitals and the symmetry C2v. It moved one electron at a time, tried the neighbouring distances' configurations and orbitals, and tried opposite spins on the two atoms. The other methods ranked up to twelve of its configurations within 2 eV of its lowest, in that basis. Its own lowest few and each of theirs were then run in the triple-zeta basis, where each method gives its lowest. They all start from r²SCAN's orbitals, so they can miss a state that it puts higher or lacks, as where Hartree–Fock would part the two spins further, or slide into another of the same symmetry. No solution's stability was tested, so one may be a saddle point, and too high. For each free atom, up to eight within 2 eV were run in every method. A d-block atom was also run from every high-spin filling of its s and d orbitals, and of their hybrids. Under about 100 eV, Hartree–Fock then made a like search of its own for the pair, and gives the lower of its two results. MP2 and CCSD(T) weren't run on that search's states.", "correlated_methods": "CCSD(T) is unrestricted MP2 in the triple-zeta basis, plus the difference between CCSD(T) and MP2 in the double-zeta one, without its highest empty orbitals. For the pair it's the lowest over the configurations that are lowest in r²SCAN, ωB97M-V or MP2. A run with an amplitude over 0.6 has broken down, and isn't counted, for the pair or for an atom. CCSD(T) also needs the same Hartree–Fock determinant in both bases. So under 100 eV it isn't given where a jump in the difference between their MP2 correlation energies suggests otherwise, as at about 0.2% of points. MP2 and CCSD(T) correlate the outer 21 of the 59 electrons, and are given only at distances where a gap still lies between those and the rest. In MP2 tests of four heavy pairs that freeze shallow shells, that raised the repulsion by up to 4% at 20 to 110 eV, and by up to 16% at a few eV.", "formulas": "ZBL, Kr–C and Molière aren't calculations of this pair. They're the general screened Coulomb formulas that simulators of sputtering and implantation use, with the last two on Firsov's screening length, as in SDTrimSP's manual (Mutzke et al., report IPP 2019-02).", "numerical_checks": "A sample of 89 pairs was searched again, about twice as widely. Atoms with open d shells are the hardest to search, and there is one such atom in 39 of those pairs, and two in 14. Of the sample's 1845 distances, the second search was over 0.05 eV lower at 5 (at worst by 0.08 eV, for Mg–La at 2.2 Å, or 4% of its energy of 2.11 eV), and the first at 4 (at worst by 0.12 eV, for Br–Zr at 2 Å, or 7.1% of its energy of -1.67 eV). At 24 test geometries of 12 pairs, a much finer grid, exact integrals on the same density, and dropping fewer nearly dependent functions each moved r²SCAN's repulsion by at most 0.004 eV, and at most 0.7%.", "lab_check": "This sort of pair hasn't been checked against measurements, which we have only for pairs of noble gases. Pairs of noble gases missed our check against 26 curves of 14 pairs, which were fitted to the scattering of fast beams between 1954 and 1974, and mostly come from one review (Leonas, Sov. Phys. Usp. 15, 266 (1973)). At the middles of those curves, from 0.4 to 78 eV, r²SCAN's closest approach is off by a mean 5.4% (the mark was 5%, the signed mean is +3.7% and the worst 13%), CCSD(T)'s by 5.4% and the ZBL formula's by 9.7%. In its changes between pairs, of a mean 0.61 Å, r²SCAN is off by 21% (the mark was a third), with the right sign in 219 of the 222 over 0.1 Å.", "free_atoms_in_r²SCAN": {"Cl": {"spin": 1, "highest_filled_level_eV": -8.44}, "Mo": {"spin": 6, "highest_filled_level_eV": -4.82}}, "energies_eV": [{"distance_Å": 0.25, "r²SCAN": 7759.5, "LDA": 7741.4, "PBE0": 7755.9, "ωB97M-V": 7759.8, "Hartree–Fock": 7769.0, "ZBL": 7762.8, "Kr–C": 7716.0, "Molière": 7675.3}, {"distance_Å": 0.3, "r²SCAN": 5108.0, "LDA": 5091.7, "PBE0": 5105.0, "ωB97M-V": 5108.3, "Hartree–Fock": 5117.6, "MP2": 5113.1, "CCSD(T)": 5113.6, "ZBL": 5058.8, "Kr–C": 5070.9, "Molière": 5207.8}, {"distance_Å": 0.35, "r²SCAN": 3561.6, "LDA": 3546.8, "PBE0": 3559.3, "ωB97M-V": 3562.2, "Hartree–Fock": 3573.0, "MP2": 3567.8, "CCSD(T)": 3568.8, "ZBL": 3439.2, "Kr–C": 3469.2, "Molière": 3698.9}, {"distance_Å": 0.4, "r²SCAN": 2510.8, "LDA": 2499.1, "PBE0": 2508.8, "ωB97M-V": 2510.8, "Hartree–Fock": 2517.9, "MP2": 2514.6, "CCSD(T)": 2515.0, "ZBL": 2416.7, "Kr–C": 2447.1, "Molière": 2713.7}, {"distance_Å": 0.45, "r²SCAN": 1786.6, "LDA": 1777.0, "PBE0": 1785.1, "ωB97M-V": 1786.5, "Hartree–Fock": 1791.8, "MP2": 1788.5, "CCSD(T)": 1788.9, "ZBL": 1744.1, "Kr–C": 1768.8, "Molière": 2038.4}, {"distance_Å": 0.5, "r²SCAN": 1308.4, "LDA": 1300.7, "PBE0": 1307.5, "ωB97M-V": 1308.6, "Hartree–Fock": 1313.3, "MP2": 1309.6, "CCSD(T)": 1310.4, "ZBL": 1286.5, "Kr–C": 1304.6, "Molière": 1558.1}, {"distance_Å": 0.6, "r²SCAN": 756.8, "LDA": 750.7, "PBE0": 756.4, "ωB97M-V": 757.2, "Hartree–Fock": 762.4, "MP2": 757.8, "CCSD(T)": 758.8, "ZBL": 737.0, "Kr–C": 745.4, "Molière": 944.5}, {"distance_Å": 0.7, "r²SCAN": 466.0, "LDA": 460.3, "PBE0": 465.5, "ωB97M-V": 465.9, "Hartree–Fock": 471.6, "MP2": 466.7, "CCSD(T)": 467.7, "ZBL": 444.8, "Kr–C": 448.3, "Molière": 592.2}, {"distance_Å": 0.8, "r²SCAN": 293.2, "LDA": 288.5, "PBE0": 292.8, "ωB97M-V": 293.2, "Hartree–Fock": 298.7, "MP2": 293.9, "CCSD(T)": 294.7, "ZBL": 279.0, "Kr–C": 280.2, "Molière": 379.9}, {"distance_Å": 0.9, "r²SCAN": 183.7, "LDA": 179.3, "PBE0": 183.3, "ωB97M-V": 183.6, "Hartree–Fock": 189.3, "MP2": 183.7, "CCSD(T)": 184.8, "ZBL": 180.3, "Kr–C": 180.5, "Molière": 247.7}, {"distance_Å": 1.0, "r²SCAN": 115.2, "LDA": 111.1, "PBE0": 114.9, "ωB97M-V": 115.1, "Hartree–Fock": 121.8, "MP2": 114.4, "CCSD(T)": 115.9, "ZBL": 119.4, "Kr–C": 118.9, "Molière": 163.7}, {"distance_Å": 1.1, "r²SCAN": 74.17, "LDA": 70.49, "PBE0": 73.91, "ωB97M-V": 73.89, "Hartree–Fock": 79.4, "MP2": 73.22, "CCSD(T)": 74.52, "ZBL": 80.71, "Kr–C": 79.71, "Molière": 109.2}, {"distance_Å": 1.2, "r²SCAN": 47.79, "LDA": 44.59, "PBE0": 47.56, "ωB97M-V": 47.59, "Hartree–Fock": 52.06, "MP2": 46.94, "CCSD(T)": 47.9, "ZBL": 55.55, "Kr–C": 54.18, "Molière": 73.49}, {"distance_Å": 1.3, "r²SCAN": 30.33, "LDA": 27.39, "PBE0": 30.11, "ωB97M-V": 30.06, "Hartree–Fock": 34.47, "MP2": 29.41, "CCSD(T)": 30.28, "ZBL": 38.86, "Kr–C": 37.23, "Molière": 49.8}, {"distance_Å": 1.4, "r²SCAN": 18.87, "LDA": 16.32, "PBE0": 18.72, "ωB97M-V": 18.65, "Hartree–Fock": 22.77, "MP2": 18.13, "CCSD(T)": 18.87, "ZBL": 27.59, "Kr–C": 25.8, "Molière": 33.95}, {"distance_Å": 1.5, "r²SCAN": 11.01, "LDA": 8.872, "PBE0": 11.0, "ωB97M-V": 10.91, "Hartree–Fock": 14.65, "MP2": 10.57, "CCSD(T)": 11.14, "ZBL": 19.86, "Kr–C": 18.01, "Molière": 23.26}, {"distance_Å": 1.6, "r²SCAN": 5.638, "LDA": 3.943, "PBE0": 5.653, "ωB97M-V": 5.742, "Hartree–Fock": 8.905, "MP2": 5.422, "CCSD(T)": 5.947, "ZBL": 14.48, "Kr–C": 12.64, "Molière": 16.01}, {"distance_Å": 1.8, "r²SCAN": -0.447, "LDA": -1.748, "PBE0": -0.406, "ωB97M-V": -0.337, "Hartree–Fock": 2.053, "MP2": -0.519, "CCSD(T)": -0.206, "ZBL": 7.959, "Kr–C": 6.314, "Molière": 7.67}, {"distance_Å": 2.0, "r²SCAN": -2.983, "LDA": -3.991, "PBE0": -2.932, "ωB97M-V": -2.969, "Hartree–Fock": -1.063, "MP2": -2.996, "CCSD(T)": -2.813, "ZBL": 4.549, "Kr–C": 3.199, "Molière": 3.72}], "closest_approach": {"about": "The turning point of a head-on collision with that energy in the centre-of-mass frame, by interpolating each method's energies.", "values": [{"energy_eV": 1, "distance_Å": {"r²SCAN": 1.734, "LDA": 1.682, "PBE0": 1.736, "ωB97M-V": 1.739, "Hartree–Fock": 1.849, "MP2": 1.73, "CCSD(T)": 1.745, "ZBL": 2.601, "Kr–C": 2.349, "Molière": 2.37}, "formulas'_errors_in_%_of_r²SCAN's_distance": {"ZBL": 50.0, "Kr–C": 35.5, "Molière": 36.7}, "of_the_methods_but_Hartree–Fock": {"spread_in_%_of_r²SCAN's_distance": 3.6, "against_ZBL": "all stop the atoms closer together"}}, {"energy_eV": 3, "distance_Å": {"r²SCAN": 1.667, "LDA": 1.624, "PBE0": 1.668, "ωB97M-V": 1.671, "Hartree–Fock": 1.762, "MP2": 1.663, "CCSD(T)": 1.676, "ZBL": 2.157, "Kr–C": 2.019, "Molière": 2.06}, "formulas'_errors_in_%_of_r²SCAN's_distance": {"ZBL": 29.4, "Kr–C": 21.1, "Molière": 23.6}, "of_the_methods_but_Hartree–Fock": {"spread_in_%_of_r²SCAN's_distance": 3.1, "against_ZBL": "all stop the atoms closer together"}}, {"energy_eV": 10, "distance_Å": {"r²SCAN": 1.516, "LDA": 1.482, "PBE0": 1.516, "ωB97M-V": 1.515, "Hartree–Fock": 1.578, "MP2": 1.509, "CCSD(T)": 1.519, "ZBL": 1.722, "Kr–C": 1.667, "Molière": 1.727}, "formulas'_errors_in_%_of_r²SCAN's_distance": {"ZBL": 13.6, "Kr–C": 10.0, "Molière": 13.9}, "of_the_methods_but_Hartree–Fock": {"spread_in_%_of_r²SCAN's_distance": 2.4, "against_ZBL": "all stop the atoms closer together"}}, {"energy_eV": 30, "distance_Å": {"r²SCAN": 1.302, "LDA": 1.282, "PBE0": 1.301, "ωB97M-V": 1.3, "Hartree–Fock": 1.334, "MP2": 1.296, "CCSD(T)": 1.302, "ZBL": 1.375, "Kr–C": 1.359, "Molière": 1.433}, "formulas'_errors_in_%_of_r²SCAN's_distance": {"ZBL": 5.6, "Kr–C": 4.3, "Molière": 10.0}, "of_the_methods_but_Hartree–Fock": {"spread_in_%_of_r²SCAN's_distance": 1.6, "against_ZBL": "all stop the atoms closer together"}}, {"energy_eV": 100, "distance_Å": {"r²SCAN": 1.032, "LDA": 1.023, "PBE0": 1.031, "ωB97M-V": 1.031, "Hartree–Fock": 1.046, "MP2": 1.03, "CCSD(T)": 1.033, "ZBL": 1.045, "Kr–C": 1.043, "Molière": 1.122}, "formulas'_errors_in_%_of_r²SCAN's_distance": {"ZBL": 1.3, "Kr–C": 1.1, "Molière": 8.8}, "of_the_methods_but_Hartree–Fock": {"spread_in_%_of_r²SCAN's_distance": 1.0, "against_ZBL": "all stop the atoms closer together"}}, {"energy_eV": 300, "distance_Å": {"r²SCAN": 0.795, "LDA": 0.792, "PBE0": 0.795, "ωB97M-V": 0.795, "Hartree–Fock": 0.799, "MP2": 0.796, "CCSD(T)": 0.796, "ZBL": 0.784, "Kr–C": 0.785, "Molière": 0.855}, "formulas'_errors_in_%_of_r²SCAN's_distance": {"ZBL": -1.4, "Kr–C": -1.3, "Molière": 7.5}, "of_the_methods_but_Hartree–Fock": {"spread_in_%_of_r²SCAN's_distance": 0.6, "against_ZBL": "all stop the atoms farther apart"}}, {"energy_eV": 1000, "distance_Å": {"r²SCAN": 0.547, "LDA": 0.546, "PBE0": 0.547, "ωB97M-V": 0.547, "Hartree–Fock": 0.548, "MP2": 0.547, "CCSD(T)": 0.548, "ZBL": 0.544, "Kr–C": 0.546, "Molière": 0.588}, "formulas'_errors_in_%_of_r²SCAN's_distance": {"ZBL": -0.6, "Kr–C": -0.2, "Molière": 7.5}, "of_the_methods_but_Hartree–Fock": {"spread_in_%_of_r²SCAN's_distance": 0.3, "against_ZBL": "all stop the atoms farther apart"}}, {"energy_eV": 3000, "distance_Å": {"r²SCAN": 0.3744, "LDA": 0.3737, "PBE0": 0.3743, "ωB97M-V": 0.3744, "Hartree–Fock": 0.3748, "MP2": 0.3746, "CCSD(T)": 0.3746, "ZBL": 0.3689, "Kr–C": 0.3703, "Molière": 0.3833}, "formulas'_errors_in_%_of_r²SCAN's_distance": {"ZBL": -1.5, "Kr–C": -1.1, "Molière": 2.4}, "of_the_methods_but_Hartree–Fock": {"spread_in_%_of_r²SCAN's_distance": 0.2, "against_ZBL": "all stop the atoms farther apart"}}]}, "momentum_transfer_cross_section": {"about": "The classical scattering integral of 1 − cos θ over the impact area, at that energy in the centre-of-mass frame, by our own quadrature. A calculated curve counts only where it's positive, so the pair's attraction is left out. The nuclear stopping is the energy that the moving atom loses to one at rest, integrated over the impact area, and so is that area times half its loss in a head-on collision. It's for the elements' mean masses, and leaves out electronic stopping.", "values": [{"energy_eV": 100, "area_Å²": {"r²SCAN": 3.93, "LDA": 3.85, "PBE0": 3.93, "ωB97M-V": 3.93, "Hartree–Fock": 4.05, "MP2": 3.91, "CCSD(T)": 3.94, "ZBL": 4.06, "Kr–C": 4.04, "Molière": 4.61}, "formulas'_errors_in_%_of_r²SCAN's_area": {"ZBL": 3.2, "Kr–C": 2.6, "Molière": 17.2}, "nuclear_stopping": {"Cl on Mo": {"energy_in_the_laboratory_eV": 137, "eV_Å²": {"r²SCAN": 212.0, "ZBL": 219.0}}, "Mo on Cl": {"energy_in_the_laboratory_eV": 371, "eV_Å²": {"r²SCAN": 575.0, "ZBL": 593.0}}}}, {"energy_eV": 300, "area_Å²": {"r²SCAN": 2.41, "LDA": 2.38, "PBE0": 2.4, "ωB97M-V": 2.4, "Hartree–Fock": 2.44, "MP2": 2.4, "CCSD(T)": 2.41, "ZBL": 2.36, "Kr–C": 2.37, "Molière": 2.79}, "formulas'_errors_in_%_of_r²SCAN's_area": {"ZBL": -1.9, "Kr–C": -1.6, "Molière": 15.9}, "nuclear_stopping": {"Cl on Mo": {"energy_in_the_laboratory_eV": 411, "eV_Å²": {"r²SCAN": 389.0, "ZBL": 382.0}}, "Mo on Cl": {"energy_in_the_laboratory_eV": 1112, "eV_Å²": {"r²SCAN": 1050.0, "ZBL": 1030.0}}}}, {"energy_eV": 1000, "area_Å²": {"r²SCAN": 1.22, "LDA": 1.21, "PBE0": 1.22, "ωB97M-V": 1.22, "Hartree–Fock": 1.23, "MP2": 1.22, "CCSD(T)": 1.22, "ZBL": 1.19, "Kr–C": 1.2, "Molière": 1.41}, "formulas'_errors_in_%_of_r²SCAN's_area": {"ZBL": -2.7, "Kr–C": -2.0, "Molière": 15.6}, "nuclear_stopping": {"Cl on Mo": {"energy_in_the_laboratory_eV": 1369, "eV_Å²": {"r²SCAN": 659.0, "ZBL": 640.0}}, "Mo on Cl": {"energy_in_the_laboratory_eV": 3707, "eV_Å²": {"r²SCAN": 1780.0, "ZBL": 1730.0}}}}, {"energy_eV": 3000, "area_Å²": {"r²SCAN": 0.587, "LDA": 0.585, "PBE0": 0.587, "ωB97M-V": 0.587, "Hartree–Fock": 0.588, "MP2": 0.588, "CCSD(T)": 0.588, "ZBL": 0.574, "Kr–C": 0.579, "Molière": 0.649}, "formulas'_errors_in_%_of_r²SCAN's_area": {"ZBL": -2.3, "Kr–C": -1.3, "Molière": 10.5}, "nuclear_stopping": {"Cl on Mo": {"energy_in_the_laboratory_eV": 4108, "eV_Å²": {"r²SCAN": 950.0, "ZBL": 929.0}}, "Mo on Cl": {"energy_in_the_laboratory_eV": 11120, "eV_Å²": {"r²SCAN": 2570.0, "ZBL": 2510.0}}}}]}, "electronic_states": {"about": "In r²SCAN. The screening is the energy as a share of the bare nuclei's repulsion. The spin is the excess of electrons with one spin over those with the other, or 2S. Where S² is well over S(S + 1), the determinant mixes several spin states, and its spin needn't be the true ground state's. Other methods' spins are given where their lowest configuration's differs. A dipole is positive if the second atom's end is. The next configuration's energy is over the lowest's, and is given only where one that was run lies within 1 eV. It has to differ in its numbers of σ, π, δ or φ electrons, or of doubly filled orbitals.", "values": [{"distance_Å": 0.25, "screening": 0.189, "electrons": "24 σ, 26 π, 9 δ", "spin": 3, "S²": 3.83, "highest_filled_level_eV": -4.27, "dipole_D": -0.27, "next_configuration_eV": 0.89, "starts_tried": 19}, {"distance_Å": 0.3, "screening": 0.149, "electrons": "25 σ, 26 π, 8 δ", "spin": 3, "S²": 3.76, "highest_filled_level_eV": -4.77, "dipole_D": -1.0, "next_configuration_eV": 0.69, "starts_tried": 22}, {"distance_Å": 0.35, "screening": 0.121, "electrons": "25 σ, 26 π, 8 δ", "spin": 3, "S²": 3.76, "highest_filled_level_eV": -5.02, "dipole_D": -0.56, "next_configuration_eV": 0.97, "starts_tried": 14}, {"distance_Å": 0.4, "screening": 0.0977, "electrons": "25 σ, 26 π, 8 δ", "spin": 3, "S²": 3.75, "highest_filled_level_eV": -4.35, "dipole_D": -0.18, "spin_in_other_methods": {"LDA": 1, "PBE0": 1, "ωB97M-V": 1, "MP2": 1, "CCSD(T)": 1}, "next_configuration_eV": 0.07, "starts_tried": 13}, {"distance_Å": 0.45, "screening": 0.0782, "electrons": "25 σ, 26 π, 8 δ", "spin": 3, "S²": 3.75, "highest_filled_level_eV": -4.3, "dipole_D": -0.36, "spin_in_other_methods": {"LDA": 1, "PBE0": 1, "ωB97M-V": 1, "MP2": 1, "CCSD(T)": 1}, "next_configuration_eV": 0.09, "starts_tried": 14}, {"distance_Å": 0.5, "screening": 0.0636, "electrons": "25 σ, 26 π, 8 δ", "spin": 3, "S²": 3.75, "highest_filled_level_eV": -4.5, "dipole_D": -0.37, "spin_in_other_methods": {"LDA": 1}, "next_configuration_eV": 0.55, "starts_tried": 12}, {"distance_Å": 0.6, "screening": 0.0442, "electrons": "25 σ, 26 π, 8 δ", "spin": 3, "S²": 3.75, "highest_filled_level_eV": -4.67, "dipole_D": -0.12, "next_configuration_eV": 0.76, "starts_tried": 11}, {"distance_Å": 0.7, "screening": 0.0317, "electrons": "24 σ, 27 π, 8 δ", "spin": 1, "S²": 0.75, "highest_filled_level_eV": -3.93, "dipole_D": 3.25, "spin_in_other_methods": {"Hartree–Fock": 3}, "next_configuration_eV": 0.12, "starts_tried": 10}, {"distance_Å": 0.8, "screening": 0.0228, "electrons": "25 σ, 26 π, 8 δ", "spin": 3, "S²": 3.76, "highest_filled_level_eV": -4.56, "dipole_D": 1.16, "next_configuration_eV": 0.62, "starts_tried": 12}, {"distance_Å": 0.9, "screening": 0.0161, "electrons": "25 σ, 26 π, 8 δ", "spin": 3, "S²": 3.76, "highest_filled_level_eV": -4.6, "dipole_D": 2.34, "spin_in_other_methods": {"LDA": 1, "MP2": 1}, "next_configuration_eV": 0.32, "starts_tried": 17}, {"distance_Å": 1.0, "screening": 0.0112, "electrons": "26 σ, 25 π, 8 δ", "spin": 1, "S²": 0.76, "highest_filled_level_eV": -3.68, "dipole_D": 1.27, "spin_in_other_methods": {"Hartree–Fock": 3}, "next_configuration_eV": 0.93, "starts_tried": 17}, {"distance_Å": 1.1, "screening": 0.00794, "electrons": "27 σ, 24 π, 8 δ", "spin": 1, "S²": 0.76, "highest_filled_level_eV": -3.74, "dipole_D": -1.17, "spin_in_other_methods": {"Hartree–Fock": 3}, "next_configuration_eV": 0.06, "starts_tried": 28}, {"distance_Å": 1.2, "screening": 0.00558, "electrons": "28 σ, 24 π, 7 δ", "spin": 1, "S²": 0.75, "highest_filled_level_eV": -3.98, "dipole_D": -0.64, "spin_in_other_methods": {"Hartree–Fock": 5}, "next_configuration_eV": 0.0, "starts_tried": 25}, {"distance_Å": 1.3, "screening": 0.00383, "electrons": "28 σ, 24 π, 7 δ", "spin": 1, "S²": 0.75, "highest_filled_level_eV": -3.9, "dipole_D": 0.01, "spin_in_other_methods": {"Hartree–Fock": 5}, "next_configuration_eV": 0.14, "starts_tried": 28}, {"distance_Å": 1.4, "screening": 0.00257, "electrons": "27 σ, 26 π, 6 δ", "spin": 5, "S²": 8.76, "highest_filled_level_eV": -3.96, "dipole_D": 0.72, "spin_in_other_methods": {"LDA": 1, "PBE0": 3, "ωB97M-V": 3, "MP2": 1, "CCSD(T)": 1}, "next_configuration_eV": 0.08, "starts_tried": 20}, {"distance_Å": 1.5, "screening": 0.00161, "electrons": "27 σ, 26 π, 6 δ", "spin": 5, "S²": 8.76, "highest_filled_level_eV": -3.94, "dipole_D": 0.79, "spin_in_other_methods": {"LDA": 3, "ωB97M-V": 3, "MP2": 3, "CCSD(T)": 3}, "next_configuration_eV": 0.25, "starts_tried": 19}, {"distance_Å": 1.6, "screening": 0.000877, "electrons": "27 σ, 26 π, 6 δ", "spin": 5, "S²": 8.76, "highest_filled_level_eV": -3.99, "dipole_D": 0.93, "spin_in_other_methods": {"LDA": 3, "ωB97M-V": 3, "CCSD(T)": 3}, "next_configuration_eV": 0.49, "starts_tried": 16}, {"distance_Å": 1.8, "screening": -7.83e-05, "electrons": "27 σ, 26 π, 6 δ", "spin": 5, "S²": 8.76, "highest_filled_level_eV": -4.29, "dipole_D": 1.53, "starts_tried": 16}, {"distance_Å": 2.0, "screening": -0.00058, "electrons": "27 σ, 26 π, 6 δ", "spin": 5, "S²": 8.76, "highest_filled_level_eV": -4.7, "dipole_D": 2.44, "starts_tried": 16}]}, "convergence_with_the_basis": [{"distance_Å": 0.4, "r²SCAN_eV": {"double_zeta": 2525.5, "triple_zeta": 2510.8, "quadruple_zeta": 2508.8}, "triple_over_quadruple_in_%": 0.1}, {"distance_Å": 0.8, "r²SCAN_eV": {"double_zeta": 296.0, "triple_zeta": 293.2, "quadruple_zeta": 292.4}, "triple_over_quadruple_in_%": 0.3}, {"distance_Å": 1.3, "r²SCAN_eV": {"double_zeta": 31.08, "triple_zeta": 30.33, "quadruple_zeta": 30.19}, "triple_over_quadruple_in_%": 0.5}, {"distance_Å": 1.6, "r²SCAN_eV": {"double_zeta": 5.842, "triple_zeta": 5.638, "quadruple_zeta": 5.608}, "triple_over_quadruple_in_%": 0.5}], "against_VASP": {"about": "How close VASP's PAW files can come. These are other runs than those above: r²SCAN without spin and with Fermi smearing of 0.3 eV, for the pair and its atoms, so that both codes treat spin and occupations alike. The values are free energies. VASP had its PBE-made files, a cubic box of 11 Å and the stated cutoff. Its error is against PySCF with all electrons, and includes those of its frozen cores, its overlapping spheres, its cutoff and its box, and that of PySCF's basis. The box's reached 3.5% in tests with Cs, at 3 eV. VASP's error is given as a percentage only where the all-electron repulsion is over 3 eV. A null is a run that didn't converge or finish, as VASP's may not where its spheres overlap far.", "values": [{"distance_Å": 0.9, "all_electrons_eV": 180.0, "VASP_eV": {"Cl and Mo at 400 eV": 104.1, "Cl and Mo_pv at 400 eV": 143.1, "Cl_h and Mo_sv_GW at 900 eV": 162.9}, "error_in_%": {"Cl and Mo at 400 eV": -42.2, "Cl and Mo_pv at 400 eV": -20.5, "Cl_h and Mo_sv_GW at 900 eV": -9.5}}, {"distance_Å": 1.0, "all_electrons_eV": 111.3, "VASP_eV": {"Cl and Mo at 400 eV": 75.94, "Cl and Mo_pv at 400 eV": 96.05, "Cl_h and Mo_sv_GW at 900 eV": 104.5}, "error_in_%": {"Cl and Mo at 400 eV": -31.8, "Cl and Mo_pv at 400 eV": -13.7, "Cl_h and Mo_sv_GW at 900 eV": -6.1}}, {"distance_Å": 1.1, "all_electrons_eV": 70.07, "VASP_eV": {"Cl and Mo at 400 eV": 56.14, "Cl and Mo_pv at 400 eV": 65.25, "Cl_h and Mo_sv_GW at 900 eV": 67.39}, "error_in_%": {"Cl and Mo at 400 eV": -19.9, "Cl and Mo_pv at 400 eV": -6.9, "Cl_h and Mo_sv_GW at 900 eV": -3.8}}, {"distance_Å": 1.2, "all_electrons_eV": 43.81, "VASP_eV": {"Cl and Mo at 400 eV": 41.3, "Cl and Mo_pv at 400 eV": 44.39, "Cl_h and Mo_sv_GW at 900 eV": 42.88}, "error_in_%": {"Cl and Mo at 400 eV": -5.7, "Cl and Mo_pv at 400 eV": 1.3, "Cl_h and Mo_sv_GW at 900 eV": -2.1}}, {"distance_Å": 1.3, "all_electrons_eV": 26.51, "VASP_eV": {"Cl and Mo at 400 eV": 28.45, "Cl and Mo_pv at 400 eV": 28.44, "Cl_h and Mo_sv_GW at 900 eV": 26.17}, "error_in_%": {"Cl and Mo at 400 eV": 7.3, "Cl and Mo_pv at 400 eV": 7.3, "Cl_h and Mo_sv_GW at 900 eV": -1.3}}, {"distance_Å": 1.4, "all_electrons_eV": 15.2, "VASP_eV": {"Cl and Mo at 400 eV": 17.72, "Cl and Mo_pv at 400 eV": 16.37, "Cl_h and Mo_sv_GW at 900 eV": 15.05}, "error_in_%": {"Cl and Mo at 400 eV": 16.6, "Cl and Mo_pv at 400 eV": 7.7, "Cl_h and Mo_sv_GW at 900 eV": -0.9}}, {"distance_Å": 1.5, "all_electrons_eV": 7.737, "VASP_eV": {"Cl and Mo at 400 eV": 9.595, "Cl and Mo_pv at 400 eV": 8.127, "Cl_h and Mo_sv_GW at 900 eV": 7.657}, "error_in_%": {"Cl and Mo at 400 eV": 24.0, "Cl and Mo_pv at 400 eV": 5.0, "Cl_h and Mo_sv_GW at 900 eV": -1.0}}, {"distance_Å": 1.6, "all_electrons_eV": 2.804, "VASP_eV": {"Cl and Mo at 400 eV": 3.925, "Cl and Mo_pv at 400 eV": 2.814, "Cl_h and Mo_sv_GW at 900 eV": 2.751}}, {"distance_Å": 1.8, "all_electrons_eV": -2.472, "VASP_eV": {"Cl and Mo at 400 eV": -2.135, "Cl and Mo_pv at 400 eV": -2.559, "Cl_h and Mo_sv_GW at 900 eV": -2.499}}, {"distance_Å": 2.0, "all_electrons_eV": -4.421, "VASP_eV": {"Cl and Mo at 400 eV": -4.327, "Cl and Mo_pv at 400 eV": -4.46, "Cl_h and Mo_sv_GW at 900 eV": -4.44}}, {"distance_Å": 2.2, "all_electrons_eV": -4.84, "VASP_eV": {"Cl and Mo at 400 eV": -4.814, "Cl and Mo_pv at 400 eV": -4.855, "Cl_h and Mo_sv_GW at 900 eV": -4.853}}]}, "run_times": ["a free atom's levels in PySCF, in r²SCAN and then Hartree–Fock, to choose its frozen core, 2 runs (1 atoms): 2 to 10 s each on 16 vCPUs (AMD EPYC).", "all-electron runs of a free atom in PySCF: a search of its configurations in r²SCAN, and then LDA, PBE0, ωB97M-V, Hartree–Fock, MP2 and CCSD(T), 2 runs (1 atoms): 6 to 209 s each on 16 vCPUs (AMD EPYC).", "all-electron runs of the pair at each distance in PySCF: a search of its configurations in r²SCAN, and then LDA, PBE0, ωB97M-V, Hartree–Fock, MP2 and CCSD(T) (2 atoms): 2,270 s on 32 vCPUs (Intel Xeon).", "a search of the pair's configurations, in all-electron Hartree–Fock in PySCF (2 atoms): 698 s on 16 vCPUs (Intel Xeon).", "all-electron runs of a free atom in PySCF, from each high-spin filling of its s and d orbitals: r²SCAN, LDA, PBE0, ωB97M-V, Hartree–Fock, MP2 and CCSD(T) (1 atoms): 227 s on 16 vCPUs (AMD EPYC).", "all-electron r²SCAN single points without spin in PySCF, of the pair and its atoms (2 atoms): 87 s on 16 vCPUs (AMD EPYC)."]}